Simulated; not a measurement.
{"formula": "Sn4SbTe2Se", "space_group": "P2/m", "property": "electric field gradients and quadrupole couplings", "method": {"name": "r²SCAN+rVV10", "program": "dft", "known_error": "In our tests on 74 crystals, 83 quadrupole couplings of various elements lay typically 10% from the measured ones, and within 25% four times in five, though small ones can be far off."}, "notes": ["The gradients are for atoms at rest. Vzz is the tensor's principal value of largest size. A coupling is the size of eQVzz/h, for the isotope's tabulated quadrupole moment Q (Stone, IAEA, INDC(NDS)-0833, 2021). A site's number counts its element's sites in the structure's order.", "Spin–orbit coupling is left out, which can move the gradients at and beside Sn, Sb and Te. In our tests it moved some heavy elements' by next to nothing, and Bi's in Bi₂Se₃ by over half."], "caution": "Some of these results are doubtful; see the notes after them.", "values": {"sites": {"Sn1": {"Vzz_1e21_V_per_m2": -10.0, "asymmetry": 0.02}, "Sn2": {"Vzz_1e21_V_per_m2": 9.84, "asymmetry": 0.16}, "Sb": {"Vzz_1e21_V_per_m2": 3.27, "asymmetry": 0.29, "Vzz_axis": "at 51° to its shortest bond (to Sn)", "isotope": "121Sb", "quadrupole_coupling_size_MHz": 43.0, "highest_NQR_line_MHz": 12.7}, "Te1": {"Vzz_1e21_V_per_m2": 3.55, "asymmetry": 0.83}, "Te2": {"Vzz_1e21_V_per_m2": 4.56, "asymmetry": 0.88}, "Se": {"Vzz_1e21_V_per_m2": 1.79, "asymmetry": 0.56}}}, "structure": {"cell": {"a": 7.539, "b": 4.352, "c": 7.591, "beta": 109.46}, "sites": [["Sn", "2m", 0.2577, 0, 0.7645], ["Sn", "2n", 0.2461, 0.5, 0.2363], ["Sb", "1a", 0, 0, 0], ["Te", "1f", 0, 0.5, 0.5], ["Te", "1g", 0.5, 0, 0.5], ["Se", "1e", 0.5, 0.5, 0]], "relaxed_in": "r²SCAN+rVV10", "starting_structure": "a calculated one from the Alexandria database"}, "ground_state": {"method": "r²SCAN+rVV10", "program": "dft", "energy_above_hull_meV_per_atom": 40, "magnetic_order": "none"}, "notes_on_the_results": {"notes": ["At Sb, a coarser mesh of k-points changes the gradient by 6%.", "By Löwdin's projections, Sb's p orbital along the axis of Vzz holds 1.14 electrons, and the two across it 1.16 each on average. These counts move charge from anions to cations, so they compare only between sites with like neighbours, and to about 0.03 electron. In our tests an imbalance of under 0.2 electron followed the gradient poorly.", "At Sn1, Sn2, Te1, Te2 and Se, a coarser mesh of k-points may change the gradient by up to a quarter, or by 0.04 × 10²¹ V/m² where it is small.", "Where the asymmetry is near 1, Vzz's sign and axis say little."]}, "run_times": {"this_property": ["r²SCAN+rVV10 single point with electric field gradients, 2 runs (8 atoms): 14 s (864 k-points) and 39 s (1,760 k-points) on 16 vCPUs (AMD EPYC).", "r²SCAN+rVV10 single point (8 atoms, 384 k-points): 18 s on 16 vCPUs (AMD EPYC).", "Together these used 19 vCPU-minutes."]}}